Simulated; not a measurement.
{"formula": "CaCu2Ge2", "space_group": "I4/mmm", "property": "surface energy and work function", "of": {"face": "(0 0 1)", "terminations": ["Ca, with Ge at 1.24 Å beneath it as cut", "Ge, with 2 Cu at 1.30 Å beneath it as cut"]}, "method": {"name": "r²SCAN on a slab", "program": "dft", "known_error": "In our r²SCAN tests, work functions were 0.2 eV too low on average and up to 0.7 (37 faces of 16 crystals), and five elements' mean surface energies within 21% of measurement; compounds' are untested."}, "notes": ["The surface stress is rough: in our test on one face of a metal, it went from 0.8 to 1.9 N/m with the mesh and the thickness.", "The cut breaks 23.6 Ca–Cu (3.27 Å), 23.6 Ca–Ge (3.16 Å) and 5.9 Ge–Ge (2.49 Å) bonds per nm², for the two new faces together.", "The slab's two sides differ, so its energy and stress are their means, and any pair of numbers is in the order of the terminations.", "The slab is bare and stoichiometric. A learned potential (PET-OMat) chose its cut and starting positions, from which r²SCAN relaxed it, with its middle held. A reconstruction may have been missed, and no other thickness was tried."], "structure": {"cell": {"a": 4.114, "c": 10.178}, "sites": [["Ca", "2a", 0, 0, 0], ["Cu", "4d", 0, 0.5, 0.25], ["Ge", "4e", 0, 0, 0.3779]], "relaxed_in": "r²SCAN", "starting_structure": "a calculated one from the Materials Project", "slab": {"atoms": 30, "thickness_A": 15.3, "surface_cell": {"a": 4.11, "b": 8.23, "gamma": 90.0}}}, "values": {"mean_surface_energy_J_per_m2": 1.23, "work_function_eV": [2.67, 4.6], "mean_tensile_surface_stress_averaged_over_directions_N_per_m": -0.5, "outer_atoms_move_out_from_slab_middle_A": [{"Ca": -0.31}, {"Ge": -0.33}]}, "ground_state": {"method": "r²SCAN", "program": "dft", "energy_above_hull_meV_per_atom": 0, "magnetic_order": "none"}, "notes_on_the_results": {"notes": ["Relaxing doubles the face's cell.", "Another cut of this face gives 1.3 J/m²."]}, "run_times": {"this_property": ["The learned potential PET-OMat, first guess at the structure, which DFT may not use (5 atoms): 8 s on 4 vCPUs (AMD EPYC).", "The learned potential PET-OMat, screening and relaxations of candidate slabs, 3 runs (at most 112 atoms): from 45 s (1 face) to 2.6 min (13 faces) on 16 vCPUs, summing to 4.3 min.", "r²SCAN relaxation in a fixed cell, 5 runs (cell with vacuum): from 38 s to 63 s (both of those: 30 atoms, 45 k-points, 4 steps) on 16 vCPUs (AMD EPYC), summing to 4.5 min.", "r²SCAN single point, 8 runs: from 24 s (10 atoms, 1,190 k-points) to 1.8 min (30 atoms, 98 k-points, cell with vacuum) on 16 vCPUs (AMD EPYC), summing to 8.2 min.", "r²SCAN single point, 2 runs (5 atoms): 45 s (3,332 k-points) and 60 s (2,450 k-points) on 4 vCPUs (AMD EPYC).", "Together these used 4.6 vCPU-hours.", "These runs were for 5 cuts of its faces together."]}}